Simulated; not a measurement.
{"formula": "ScAu", "space_group": "Pm-3m", "property": "vacancy", "of": {"defect": "Au vacancy", "charge": 0}, "method": {"name": "r²SCAN supercell, relaxed in a fixed cell", "program": "dft", "known_error": "In 25 pure metals the vacancy's energy was 0.3 eV from the measured one on average and up to 1.1 eV off; no alloy or metallic compound was checked, and of magnetic compounds only two oxides, whose O vacancies were 0.3 and 0.9 eV too high."}, "notes": ["It is in a supercell of 54 atoms that repeats every 10.2 Å.", "In the compound the chemical potential of Au is at most its element's, and wherever it is lower, the vacancy costs less by as much.", "The values leave out spin–orbit coupling."], "structure": {"cell": {"a": 3.384}, "sites": [["Sc", "1a", 0, 0, 0], ["Au", "1b", 0.5, 0.5, 0.5]], "relaxed_in": "r²SCAN", "starting_structure": "a measured one from the Crystallography Open Database"}, "values": {"formation_energy_with_its_atom_put_in_its_element_eV": 2.02, "the_same_with_no_atom_moved_eV": 2.07, "element_as": "fcc Au (space group Fm-3m)", "change_of_net_moment_muB": 0.0}, "ground_state": {"method": "r²SCAN", "program": "dft", "energy_above_hull_meV_per_atom": 0, "magnetic_order": "none"}, "notes_on_the_results": {"notes": ["Relaxing moves the nearest atoms: 8 Sc by 0.04 Å inwards; 6 Au by 0.01 Å inwards.", "A learned potential (PET-OMat) gave DFT its first guess, and found no other low minimum by pushing the atoms around this vacancy."]}, "run_times": {"this_property": ["The learned potential PET-OMat, relaxations of a supercell with a vacancy (53 atoms, 1 defect position): 22 s on 16 vCPUs (Intel Xeon).", "r²SCAN relaxation in a fixed cell, 2 runs (3×3×3 k-mesh, 4 steps): 20 s (54 atoms) and 27 s (53 atoms) on 16 vCPUs (AMD EPYC).", "r²SCAN single point, 3 runs (53 atoms): from 27 s (3×3×3 k-mesh, spin-polarised) to 41 s (128 k-points) on 16 vCPUs (AMD EPYC), summing to 97 s.", "r²SCAN single point, 3 runs: from 3 s (2 atoms, 9×9×9 k-mesh) to 47 s (53 atoms, 3×3×3 k-mesh) on 4 vCPUs, summing to 54 s.", "Together these used 48 vCPU-minutes.", "Its runs, timed or not, include those on the perfect crystal, but not any shared ones behind its element's energy."]}}